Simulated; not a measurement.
{"formula": "GeO2", "space_group": "I-42d", "property": "electric field gradients and quadrupole couplings", "method": {"name": "r²SCAN", "program": "dft", "known_error": "In our tests on 74 crystals, 83 quadrupole couplings of various elements lay typically 10% from the measured ones, and within 25% four times in five, though small ones can be far off."}, "notes": ["The gradients are for atoms at rest. Vzz is the tensor's principal value of largest size. A coupling is the size of eQVzz/h, for the isotope's tabulated quadrupole moment Q (Stone, IAEA, INDC(NDS)-0833, 2021).", "The remaining notes are on the crystal's structure and ground state.", "The gap in r²SCAN is typically 20 to 30% too narrow, by our tests."], "structure": {"cell": {"a": 5.053, "c": 7.52}, "sites": [["Ge", "4a", 0, 0, 0], ["O", "8d", 0.1487, 0.25, 0.125]], "relaxed_in": "r²SCAN", "starting_structure": "a calculated one from the Open Quantum Materials Database"}, "values": {"sites": {"Ge": {"Vzz_1e21_V_per_m2": 1.0, "asymmetry": 0.0, "isotope": "73Ge", "quadrupole_coupling_size_MHz": 4.73, "highest_NQR_line_MHz": 0.788}, "O": {"Vzz_1e21_V_per_m2": 12.1, "asymmetry": 0.58, "Vzz_axis": "at 26° to its shortest bond (to Ge)", "isotope": "17O", "quadrupole_coupling_size_MHz": 7.46, "highest_NQR_line_MHz": 2.12}}}, "ground_state": {"method": "r²SCAN", "program": "dft", "energy_above_hull_meV_per_atom": 73, "magnetic_order": "none"}, "notes_on_the_results": {"notes": ["By Löwdin's projections, O's p orbital along the axis of Vzz holds 1.49 electrons, and the two across it 1.79 each on average. These counts move charge from anions to cations, so they compare only between sites with like neighbours, and to about 0.03 electron. In our tests such counts followed large changes of a gradient, but not always those of about 10%.", "The remaining notes are on the crystal's structure and ground state.", "The crystal lies 73 meV per atom above another structure of this formula, one from the Materials Project in space group P4_2/mnm."]}, "run_times": {"this_property": ["r²SCAN single point with electric field gradients (6 atoms, 432 k-points): 7 s on 4 vCPUs (AMD EPYC).", "r²SCAN single point (6 atoms, 432 k-points): 7 s on 4 vCPUs (AMD EPYC).", "Together these used 56 vCPU-seconds."]}}